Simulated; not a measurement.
{"material": "K(110) on NiSi(011) (MnP structure)", "family": "metal films on silicides and a germanide", "design": {"metal": "K(110)", "substrate": "NiSi(011)"}, "interface": "K(110) on NiSi(011) (MnP structure)", "metal_structure": "bcc", "model": "A clean film on a clean face, at 0 K. It is strained to a common cell with at least six of its atoms to a layer, and never to a smaller one or a multiple of that, even where the two lattices match, so it usually meets the face at many different sites. The work of adhesion is the work to part them, or twice the metal's surface energy if that is less. The contact angle follows from it by the Young–Dupré equation.", "method": "r²SCAN+rVV10 with PAW at 450 eV, in the DFT code. The learned potential PET-MAD searched for the face's reconstruction and the film's placing, and DFT relaxed the lowest that it found, with the ceramic's lower half held and the film's outer layers rigid. There is no dipole correction. Each material's crystal and surface energy, and an insulator's band edges, were calculated once beforehand, and aren't among this design's timed runs.", "check_against_measurements": {"summary": "No measurement of wetting was found for these crystals, so the values are unchecked. On insulating oxides and halides, the same method's changes were 0.73 J/m² off, against 0.84 for predicting none.", "properties": {}}, "warnings": ["To fit the cell, the film is strained by over 7% in one direction, far more than a thick film would hold. The work to part is that strained film's, while the metal's surface energy, which sets the contact angle and caps the work of adhesion, is the unstrained one."], "caution": "Some of these results are doubtful; see the notes after them.", "work_of_adhesion_J_per_m2": 0.26, "work_to_part_J_per_m2": 1.38, "work_to_part_before_sides_relax_J_per_m2": 1.52, "work_to_part_by_PET_MAD_J_per_m2": 1.17, "given_back_as_sides_relax_J_per_m2": {"film": 0.11, "ceramic": 0.04}, "contact_angle_degrees": 0, "metal_surface_energy_J_per_m2": 0.13, "ceramic_surface_energy_mean_of_both_faces_J_per_m2": 1.97, "first_layer_above_highest_ceramic_atom_angstrom": 1.96, "first_layer_to_nearest_ceramic_atom": {"K–Si": {"least_angstrom": 3.18, "mean_angstrom": 3.26, "film_atoms": 7, "film_atoms_near_the_least": 7, "near_means_within_angstrom": 0.35}, "K–Ni": {"least_angstrom": 3.11, "mean_angstrom": 3.22, "film_atoms": 7, "film_atoms_near_the_least": 7, "near_means_within_angstrom": 0.35}}, "in_the_top_angstrom_of_a_cell_of_the_bare_face": "2 Si and 4 Ni", "area_angstrom2": 132.3, "film_principal_strains": [0.0264, -0.0738], "angle_as_laid_between_film_shortest_in_plane_bond_and_face_shortest_repeat_degrees": 51.7, "k_mesh": [5, 1, 1], "crystals": ["NiSi is indexed in Pnma, with a = 5.106 Å, b = 3.337 Å, c = 5.549 Å, as DFT relaxed it. It started from the Crystallography Open Database's entry 2300558, which PET-MAD relaxed first."], "structure_relaxed_by_PET_MAD": {"cell_angstrom": [[5.106, 0.0, 0.0], [0.0, 25.899, 0.0], [0.0, 0.0, 32.237]], "elements": ["Si", "Si", "Si", "Si", "Si", "Si", "Si", "Si", "Ni", "Ni", "Ni", "Ni", "Ni", "Ni", "Ni", "Ni", "Ni", "Ni", "Ni", "Ni", "Ni", "Ni", "Ni", "Ni", "Si", "Si", "Si", "Si", "Si", "Si", "Si", "Si", "Si", "Si", "Si", "Si", "Si", "Si", "Si", "Si", "Ni", "Ni", "Ni", "Ni", "Ni", "Ni", "Ni", "Ni", "Ni", "Ni", "Ni", "Ni", "Ni", "Ni", "Ni", "Ni", "Si", "Si", "Si", "Si", "Si", "Si", "Si", "Si", "Si", "Si", "Si", "Si", "Si", "Si", "Si", "Si", "Ni", "Ni", "Ni", "Ni", "Ni", "Ni", "Ni", "Ni", "Ni", "Ni", "Ni", "Ni", "Ni", "Ni", "Ni", "Ni", "Si", "Si", "Si", "Si", "Si", "Si", "Si", "Si", "K", "K", "K", "K", "K", "K", "K", "K", "K", "K", "K", "K", "K", "K", "K", "K", "K", "K", "K", "K", "K", "K", "K", "K", "K", "K", "K", "K"], "positions_angstrom": [[3.425, 2.811, 5.5], [3.425, 9.286, 5.5], [3.425, 15.76, 5.5], [3.425, 22.235, 5.5], [4.239, 6.049, 5.501], [4.239, 12.524, 5.501], [4.239, 18.999, 5.501], [4.239, 25.474, 5.501], [0.003, 1.52, 6.281], [0.003, 7.994, 6.281], [0.003, 14.469, 6.281], [0.003, 20.944, 6.281], [2.553, 4.756, 6.278], [2.553, 11.231, 6.278], [2.553, 17.706, 6.278], [2.553, 24.181, 6.278], [5.042, 4.122, 6.485], [5.042, 10.596, 6.485], [5.042, 17.071, 6.485], [5.042, 23.546, 6.485], [2.62, 0.884, 6.486], [2.62, 7.359, 6.486], [2.62, 13.834, 6.486], [2.62, 20.309, 6.486], [0.93, 6.051, 7.211], [0.93, 12.526, 7.211], [0.93, 19.001, 7.211], [0.93, 25.476, 7.211], [1.627, 2.815, 7.211], [1.627, 9.289, 7.211], [1.627, 15.764, 7.211], [1.627, 22.239, 7.211], [3.5, 4.282, 8.248], [3.5, 10.757, 8.248], [3.5, 17.232, 8.248], [3.5, 23.707, 8.248], [4.16, 1.044, 8.248], [4.16, 7.519, 8.248], [4.16, 13.994, 8.248], [4.16, 20.469, 8.248], [0.041, 2.973, 8.989], [0.041, 9.448, 8.989], [0.041, 15.923, 8.989], [0.041, 22.398, 8.989], [2.513, 6.211, 8.989], [2.513, 12.686, 8.989], [2.513, 19.161, 8.989], [2.513, 25.635, 8.989], [5.062, 5.652, 9.329], [5.066, 12.126, 9.332], [5.062, 18.606, 9.335], [5.054, 25.08, 9.336], [2.604, 2.416, 9.325], [2.596, 8.889, 9.327], [2.596, 15.365, 9.329], [2.601, 21.843, 9.333], [0.953, 1.101, 10.053], [0.942, 7.571, 10.075], [0.95, 14.042, 10.081], [0.962, 20.522, 10.077], [1.611, 4.334, 10.064], [1.609, 10.806, 10.08], [1.598, 17.283, 10.076], [1.59, 23.762, 10.062], [4.201, 2.537, 11.146], [4.184, 9.032, 11.135], [4.188, 15.498, 11.115], [4.194, 21.958, 11.134], [3.466, 5.785, 11.143], [3.474, 12.267, 11.127], [3.465, 18.735, 11.121], [3.452, 25.188, 11.146], [0.076, 4.477, 11.79], [0.072, 10.971, 11.812], [0.054, 17.438, 11.821], [0.049, 23.893, 11.83], [2.489, 1.233, 11.797], [2.476, 7.726, 11.807], [2.488, 14.208, 11.82], [2.496, 20.665, 11.845], [2.556, 3.827, 12.018], [2.549, 10.322, 12.052], [2.55, 16.782, 12.028], [2.534, 23.241, 11.994], [5.112, 0.579, 11.99], [5.103, 7.078, 12.043], [5.111, 13.555, 12.05], [5.114, 20.012, 12.02], [0.917, 2.532, 12.921], [0.841, 9.058, 12.917], [0.823, 15.53, 12.885], [0.865, 21.955, 12.914], [1.668, 5.798, 12.916], [1.731, 12.305, 12.908], [1.707, 18.729, 12.885], [1.635, 25.187, 12.918], [4.343, 18.978, 14.945], [8.312, 15.16, 14.938], [4.482, 11.545, 14.924], [3.786, 26.707, 14.836], [3.472, 22.875, 14.896], [3.217, 33.972, 14.901], [4.223, 30.452, 14.813], [6.97, 17.868, 19.037], [4.884, 14.209, 19.155], [2.453, 10.566, 19.12], [6.269, 25.211, 18.816], [4.085, 21.53, 19.304], [5.55, 32.712, 19.036], [3.306, 28.957, 19.27], [4.367, 17.87, 22.988], [7.285, 14.17, 22.988], [5.096, 10.471, 22.988], [3.637, 25.27, 22.988], [6.555, 21.57, 22.988], [2.908, 32.67, 22.988], [5.826, 28.97, 22.988], [6.92, 17.87, 26.737], [4.732, 14.171, 26.737], [2.543, 10.471, 26.737], [6.19, 25.27, 26.737], [4.002, 21.57, 26.737], [5.461, 32.67, 26.737], [3.273, 28.97, 26.737]]}, "structure_relaxed_by_DFT": {"cell_angstrom": [[5.106, 0.0, 0.0], [0.0, 25.899, 0.0], [0.0, 0.0, 32.237]], "elements": ["Si", "Si", "Si", "Si", "Si", "Si", "Si", "Si", "Ni", "Ni", "Ni", "Ni", "Ni", "Ni", "Ni", "Ni", "Ni", "Ni", "Ni", "Ni", "Ni", "Ni", "Ni", "Ni", "Si", "Si", "Si", "Si", "Si", "Si", "Si", "Si", "Si", "Si", "Si", "Si", "Si", "Si", "Si", "Si", "Ni", "Ni", "Ni", "Ni", "Ni", "Ni", "Ni", "Ni", "Ni", "Ni", "Ni", "Ni", "Ni", "Ni", "Ni", "Ni", "Si", "Si", "Si", "Si", "Si", "Si", "Si", "Si", "Si", "Si", "Si", "Si", "Si", "Si", "Si", "Si", "Ni", "Ni", "Ni", "Ni", "Ni", "Ni", "Ni", "Ni", "Ni", "Ni", "Ni", "Ni", "Ni", "Ni", "Ni", "Ni", "Si", "Si", "Si", "Si", "Si", "Si", "Si", "Si", "K", "K", "K", "K", "K", "K", "K", "K", "K", "K", "K", "K", "K", "K", "K", "K", "K", "K", "K", "K", "K", "K", "K", "K", "K", "K", "K", "K"], "positions_angstrom": [[3.425, 2.811, 5.5], [3.425, 9.286, 5.5], [3.425, 15.76, 5.5], [3.425, 22.235, 5.5], [4.239, 6.049, 5.501], [4.239, 12.524, 5.501], [4.239, 18.999, 5.501], [4.239, 25.474, 5.501], [0.003, 1.52, 6.281], [0.003, 7.994, 6.281], [0.003, 14.469, 6.281], [0.003, 20.944, 6.281], [2.553, 4.756, 6.278], [2.553, 11.231, 6.278], [2.553, 17.706, 6.278], [2.553, 24.181, 6.278], [5.042, 4.122, 6.485], [5.042, 10.596, 6.485], [5.042, 17.071, 6.485], [5.042, 23.546, 6.485], [2.62, 0.884, 6.486], [2.62, 7.359, 6.486], [2.62, 13.834, 6.486], [2.62, 20.309, 6.486], [0.93, 6.051, 7.211], [0.93, 12.526, 7.211], [0.93, 19.001, 7.211], [0.93, 25.476, 7.211], [1.627, 2.815, 7.211], [1.627, 9.289, 7.211], [1.627, 15.764, 7.211], [1.627, 22.239, 7.211], [3.5, 4.282, 8.248], [3.5, 10.757, 8.248], [3.5, 17.232, 8.248], [3.5, 23.707, 8.248], [4.16, 1.044, 8.248], [4.16, 7.519, 8.248], [4.16, 13.994, 8.248], [4.16, 20.469, 8.248], [0.041, 2.973, 8.989], [0.041, 9.448, 8.989], [0.041, 15.923, 8.989], [0.041, 22.398, 8.989], [2.513, 6.211, 8.989], [2.513, 12.686, 8.989], [2.513, 19.161, 8.989], [2.513, 25.635, 8.989], [5.061, 5.639, 9.304], [5.063, 12.112, 9.304], [5.06, 18.591, 9.309], [5.052, 25.066, 9.311], [2.606, 2.403, 9.306], [2.599, 8.876, 9.305], [2.597, 15.35, 9.305], [2.603, 21.829, 9.312], [0.956, 1.088, 10.044], [0.947, 7.559, 10.063], [0.95, 14.03, 10.07], [0.965, 20.51, 10.063], [1.608, 4.322, 10.055], [1.607, 10.795, 10.069], [1.597, 17.269, 10.066], [1.585, 23.75, 10.051], [4.208, 2.518, 11.143], [4.191, 9.018, 11.134], [4.19, 15.487, 11.117], [4.2, 21.943, 11.13], [3.47, 5.769, 11.138], [3.475, 12.257, 11.128], [3.462, 18.72, 11.119], [3.448, 25.17, 11.142], [0.079, 4.459, 11.772], [0.078, 10.958, 11.79], [0.059, 17.427, 11.797], [0.052, 23.876, 11.805], [2.49, 1.212, 11.772], [2.479, 7.71, 11.78], [2.484, 14.196, 11.791], [2.494, 20.651, 11.818], [2.553, 3.808, 12.001], [2.55, 10.312, 12.032], [2.547, 16.775, 12.012], [2.526, 23.219, 11.971], [5.123, 0.555, 11.972], [5.113, 7.063, 12.021], [5.115, 13.548, 12.033], [5.118, 19.999, 11.993], [0.93, 2.501, 12.916], [0.864, 9.034, 12.909], [0.847, 15.521, 12.889], [0.884, 21.93, 12.918], [1.67, 5.77, 12.906], [1.714, 12.289, 12.91], [1.684, 18.717, 12.887], [1.626, 25.155, 12.928], [4.301, 18.922, 14.933], [8.356, 15.034, 14.918], [4.462, 11.452, 14.917], [3.73, 26.78, 14.838], [3.487, 22.868, 14.91], [3.236, 33.932, 14.89], [4.304, 30.482, 14.842], [6.949, 17.881, 18.992], [4.862, 14.199, 19.14], [2.467, 10.549, 19.092], [6.237, 25.252, 18.809], [4.097, 21.552, 19.252], [5.578, 32.702, 19.029], [3.237, 28.991, 19.211], [4.375, 17.869, 22.993], [7.293, 14.17, 22.993], [5.104, 10.47, 22.993], [3.645, 25.269, 22.993], [6.563, 21.569, 22.993], [2.916, 32.669, 22.993], [5.834, 28.969, 22.993], [6.928, 17.87, 26.742], [4.74, 14.17, 26.742], [2.551, 10.47, 26.742], [6.198, 25.269, 26.742], [4.01, 21.569, 26.742], [5.469, 32.669, 26.742], [3.281, 28.969, 26.742]]}, "work_of_adhesion_is_capped": "The calculated work to part is larger than the metal's own work of cohesion, so the work of adhesion is the latter. The work to part is the interface's, and a margin of under about 0.1 J/m² doesn't settle which would break first.", "notes_on_the_results": {"warnings": ["The first layer's atoms have moved sideways against one another by 1.3 Å in rms, so that layer has turned or rearranged under the rest of the film, and the results are for that structure. In PET-MAD this placing takes 1.17 J/m² to part, against a median of 1.17 for all 16."]}, "run_times": ["search of a film's placings with PET-MAD (124 atoms): 112 s on 16 vCPUs (AMD EPYC).", "r²SCAN+rVV10 relaxation of a slab, 5 runs (28 to 124 atoms): 22 to 270 s each on 16 vCPUs (AMD EPYC, Intel Xeon)."]}